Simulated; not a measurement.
{"formula": "YNbO4", "space_group": "C2/c", "property": "point defect", "of": {"defect": "interstitial H"}, "method": {"name": "r²SCAN supercell at one k-point, searched from several starting structures in PBEsol, corrected for its size, and set against HSE06's band edges", "program": "VASP 6.6.1, with our DFT code for the band edges and the permittivity, and pydefect 0.10.1 for the correction", "known_error": "Hydrogen's levels were 0.07 eV from measured ones on average in eight semiconductors, though in wide gaps it came out deep where a shallow state is also seen; formation energies were 0.5 eV off for Schottky and Frenkel pairs, nearly all in halides, and a like calculation of neutral oxygen vacancies was 0.8 eV off."}, "notes": ["Charges from +1 to −3 were calculated, in a supercell of 60 atoms whose images lie 9.8 Å apart. There, at one mean-value k-point, away from Γ, VASP relaxed 18 defect structures with PBEsol, and then, with r²SCAN, the best at each charge that the defect held. A relaxation stops, often at its first step in the second functional, once it is predicted to gain under 4 meV more in the first or 8 meV in the second, and that gain is counted. One that runs out of steps may have up to 50 meV left. The size correction (after Kumagai and Oba) uses a static permittivity of 13 to 30 by axis.", "A charge more negative than −1 would be unusual for this defect, and isn't counted. Its last electrons may be trapped on the host's atoms beside it. Whether a charge more negative than −1 is stable isn't known, since that turns on an energy that this method can't give.", "Only its likeliest places were calculated, so a lower one may have been missed. Only the nearest neighbours are listed, so longer bonds may be left out. In such a compound of Nb, HSE06's gap may be too wide as well as too narrow, and the levels' depths err with it. The edges' error also passes into the formation energies of charged states, and of those with a shallow or localised carrier.", "The remaining notes are on the crystal's structure and ground state.", "In a wide-gap oxide of Ti, V, Nb, Ta, Mo or W, the gap in r²SCAN is typically 0 to 15% below the measured edge of absorption, by our tests."], "caution": "Some of these results are doubtful; see the notes after them.", "structure": {"cell": {"a": 7.084, "b": 10.985, "c": 5.093, "beta": 131.81}, "sites": [["Y", "4e", 0, 0.1285, 0.25], ["Nb", "4e", 0, 0.6081, 0.25], ["O", "8f", 0.1604, 0.2896, 0.6617], ["O", "8f", 0.2469, 0.4675, 0.2017]], "relaxed_in": "r²SCAN", "starting_structure": "a measured one from the Crystallography Open Database"}, "values": {"host_band_gap_eV": 5.24, "stable_charges": [1, -1], "further_charges_may_be_stable": true, "transition_levels": [{"charges": "+1/-1", "above_valence_band_eV": 3.99, "below_conduction_band_eV": 1.24}], "formation_energy_with_fermi_level_at_valence_band_top_eV": {"+1": -1.87, "0": 2.34, "-1": 6.12}, "formation_energy_with_fermi_level_in_mid_gap_eV": 0.75, "growth_for_these_energies": {"favours_the_defect": "most", "chemical_potentials_from_elements_at_0_K_eV": {"H": -0.71}, "in_equilibrium_with": ["H₂ gas at 1000 K and 1 bar"]}, "capture_of_a_carrier": {"charge_before": -1, "captures": "hole", "zero_phonon_line_eV": 3.78, "relaxation_energy_eV": 2.45, "mean_phonon_energy_meV": null, "huang_rhys_factor": null, "classical_barrier_to_nonradiative_capture_eV": null, "emission_peak_if_radiative_eV": 1.33, "emission_width_at_300_K_eV": 0.94}}, "ground_state": {"method": "r²SCAN", "program": "our DFT code", "energy_above_hull_meV_per_atom": 0, "magnetic_order": "none"}, "notes_on_the_results": {"notes": ["Aligned by the mean electrostatic potential, HSE06's valence-band top lies 0.71 eV below r²SCAN's, and its conduction-band bottom 0.43 eV above r²SCAN's, whose gap is 4.10 eV with the supercell's settings. Unless it is said below, a deep level stays put while those edges move, so its depth changes by that edge's shift.", "The level (+1/−1) takes more than one electron at once (negative U), and there the charge 0 lies 0.22 eV higher.", "At a charge of +1, it has 1 O at 1.01 Å. At a charge of −1, it has 1 Nb at 1.82 Å, 2 O at 2.10 to 2.15 Å and 1 Y at 2.19 Å. At a charge of −2, with one unpaired electron and 79% of the atoms' spin on one Nb, it has 1 Nb at 1.80 Å, 2 O at 2.12 to 2.16 Å and 1 Y at 2.20 Å.", "At a charge of −1 the defect can capture a hole from the valence-band top, which frees 3.78 eV. The atoms then rearrange, by 6.1 amu^½ Å in mass-weighted distance, and give 2.45 eV to phonons, so the emission peaks at 1.33 eV. Of that relaxation, 0.35 eV is the correction for the cell's size, mostly for the ions' polarisation beyond it. The motion and its forces are only those within the cell. An atom moves by 1.5 Å or more, so that distance is too long if a like site lies nearer. By the forces that set off that motion, the phonons' mean energy is 46 meV, and so the Huang–Rhys factor is 54. That makes the band 0.79 eV wide at half its height in the cold, and 0.94 eV at 300 K. The two states' parabolas cross 0.18 eV up, which is the classical barrier to capture without light. Any error in HSE06's gap passes into these energies. This capture is at the level (0/−1), 3.78 eV above the valence-band top and 1.46 eV below the conduction-band bottom. That isn't among the levels above, since the state at a charge of 0 misses being stable by 0.22 eV where it comes nearest. In that state, with one unpaired electron and 82% of the atoms' spin on one Nb, it has 1 O at 1.00 Å. One pair of parabolas doesn't describe so long a move, so the phonons' energy, the Huang–Rhys factor and the barrier can't be trusted. The hole is taken from its band's edge, though by this method it first traps itself in this crystal, by 0.35 eV, which would lower the zero-phonon line by as much. In our tests in GaN, this method's emission peaks were 0.15 to 0.9 eV too low.", "These numbers aren't settled, and are only for information. With the Fermi level at the valence-band top, the formation energy came out at 11.02 eV at a charge of −2 and 17.42 eV at −3. Counted from the valence-band top, the runs put the level (−1/−2) at 4.90 eV.", "H₂ is taken as no richer than at 1000 K and 1 bar, and all else is at 0 K. Steam and hydrogen's other gaseous compounds are counted only as solids at 0 K, so in a crystal that hydrogen reduces easily the true formation energy is higher. With the Fermi level less than 1.87 eV above the valence-band top its energy is below zero, so it would form until it had pushed the Fermi level back."]}, "run_times": {"this_property": ["Our DFT code, r²SCAN single point (12 atoms, 75 k-points): 4 s on 4 vCPUs (Intel Xeon).", "Our DFT code, HSE06 single point with band energies (12 atoms, 45 k-points, bands at 6 k-points): 35 s on 16 vCPUs (Intel Xeon).", "Our DFT code, r²SCAN single point with band energies (12 atoms, 128 k-points, bands at 4 k-points): 9 s on 4 vCPUs (Intel Xeon).", "Our DFT code, r²SCAN DFPT Γ-point phonons, permittivity and Born charges with their ground state (12 atoms, 75 k-points): 2.4 min on 16 vCPUs (Intel Xeon).", "pydefect, finite-size charge corrections, 21 runs: 2 s each on 4 vCPUs (AMD EPYC), summing to 42 s.", "Its runs, timed or not, include those on the perfect crystal, and any on an element, but not those behind its hull of competing phases."]}}